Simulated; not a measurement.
{"formula": "U3Si2", "space_group": "P4/mbm", "property": "electric field gradients and quadrupole couplings", "method": {"name": "r²SCAN", "program": "dft", "known_error": "In our tests on 74 crystals, none a known magnet or with a U, 83 quadrupole couplings lay typically 10% from the measured ones, but small ones can be far off, and in four salts with nearly degenerate d orbitals Fe's Mössbauer splittings were mostly 1.6 to 3 times too large."}, "notes": ["The gradients are for atoms at rest. Vzz is the tensor's principal value of largest size. A site's number counts its element's sites in the structure's order.", "Spin–orbit coupling is left out, which can move the gradients at and beside U. In our tests it moved some heavy elements' by next to nothing, and Bi's in Bi₂Se₃ by over half.", "The gradients are those of the magnetic state, whose order, uneven filling of the orbitals or slight distortion can give a site a gradient or an asymmetry that the structure's symmetry forbids. Where it makes a site's atoms differ, the largest is given.", "The remaining notes are on the crystal's structure and ground state.", "A partly filled 5f shell has several states in r²SCAN, and a calculation can end in one that is up to 0.1 eV per atom above the lowest, with another gap and another ranking of the magnetic orders. In our tests, r²SCAN's volumes for metals with moments on uranium ran from 4% too small to 7% too large.", "DFT can miss strong correlation in the 5f bands of uranium, so the real states at the Fermi level may be quite different.", "r²SCAN can give a metal moments that are too large, or that the real one lacks, and can choose the wrong order."], "caution": "The crystal's structure or ground state is in some doubt; see the notes after the results.", "structure": {"cell": {"a": 7.422, "c": 3.973}, "sites": [["U", "2a", 0, 0, 0], ["U", "4h", 0.1814, 0.6814, 0.5], ["Si", "4g", 0.3858, 0.8858, 0]], "relaxed_in": "r²SCAN", "starting_structure": "a calculated one from the Materials Project"}, "values": {"sites": {"U1": {"Vzz_1e21_V_per_m2": null}, "U2": {"Vzz_1e21_V_per_m2": null}, "Si": {"Vzz_1e21_V_per_m2": 1.31, "asymmetry": 0.24, "Vzz_axis": "at right angles to c (towards a neighbouring Si)"}}}, "ground_state": {"method": "r²SCAN", "program": "dft", "energy_above_hull_meV_per_atom": 96, "magnetic_order": "antiferromagnetic"}, "notes_on_the_results": {"notes": ["In 10²¹ V/m², Vzz comes out as +32.3 (asymmetry 0.00) at U1 and +50.9 (asymmetry 0.26) at U2. That isn't given as a value, since the f shell may be partly filled, and this calculation can't be relied on for which of its orbitals are filled.", "By Löwdin's projections, Si's p orbital along the axis of Vzz holds 0.85 electrons, and the two across it 0.93 each on average. These counts move charge from anions to cations, so they compare only between sites with like neighbours, and to about 0.03 electron. In our tests an imbalance of under 0.2 electron followed the gradient poorly.", "The remaining notes are on the crystal's structure and ground state.", "The ground state's moments on uranium are the spins alone, without the orbital moments that spin–orbit coupling brings. The real moments on uranium, and their order, may be quite different, and in many such metals they vanish.", "Against the structure on which the magnetic orders were first compared, the lowest one's relaxation strains the crystal by up to 2.1% and shifts atoms by up to 0.05 Å."]}, "run_times": {"this_property": ["r²SCAN single point with electric field gradients, 2 runs (20 atoms, spin-polarised): 4.1 min (432 k-points) and 5.3 min (200 k-points) on 16 vCPUs (AMD EPYC).", "r²SCAN single point (20 atoms, 200 k-points, spin-polarised): 6.0 min on 16 vCPUs (AMD EPYC).", "Together these used 4.1 vCPU-hours."]}}